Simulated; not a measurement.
{"formula": "Sr3ZnPtO6", "space_group": "R-3c", "property": "point defect", "of": {"defect": "Pt vacancy"}, "method": {"name": "r²SCAN supercell at one k-point, searched from several starting structures in PBEsol, corrected for its size, and set against HSE06's band edges", "program": "VASP 6.6.1, with our DFT code for the band edges and the permittivity, and pydefect 0.10.1 for the correction", "known_error": "This sort of defect wasn't checked systematically, but donors' levels deeper than 0.1 eV were 0.4 eV from measured ones on average, and anion vacancies' 0.6 eV, and localised holes were up to 0.8 eV too deep; formation energies were 0.5 eV off for Schottky and Frenkel pairs, nearly all in halides, and a like calculation of neutral oxygen vacancies was 0.8 eV off."}, "notes": ["Charges from +2 to −4 were calculated, in a supercell of 66 atoms whose images lie 9.6 Å apart. There, at one mean-value k-point, away from Γ, VASP relaxed 31 defect structures with PBEsol, and then, with r²SCAN, the best at each charge that the defect held. A relaxation stops, often at its first step in the second functional, once it is predicted to gain under 4 meV more in the first or 8 meV in the second, and that gain is counted. One that runs out of steps may have up to 50 meV left. The size correction (after Kumagai and Oba) uses a static permittivity of 12.9 to 13.5 by axis.", "At a charge of −2 or above, the vacancy's holes can bond the anions around it in many ways. So further starting structures brought those anions together, or moved one towards the empty site. The most promising new structures, if any, were also relaxed in r²SCAN, and count where it finds them clearly lower. A still lower one isn't ruled out.", "The remaining notes are on the crystal's structure and ground state.", "In our tests on compounds of Rh, Ir, Pd, Pt or Au with oxygen or a halogen, the gap in r²SCAN was typically 30 to 50% narrower than HSE06's, which may itself be too wide."], "caution": "Some of these results are doubtful; see the notes after them.", "structure": {"cell": {"a": 9.602, "c": 11.245}, "sites": [["Sr", "18e", 0.3644, 0, 0.25], ["Zn", "6a", 0, 0, 0.25], ["Pt", "6b", 0, 0, 0], ["O", "36f", 0.0202, 0.1727, 0.3861]], "relaxed_in": "r²SCAN", "starting_structure": "a measured one from the Crystallography Open Database"}, "values": {"host_band_gap_eV": 4.39, "stable_charges": [2, 0, -3, -4], "further_charges_may_be_stable": true, "transition_levels": [{"charges": "+2/0", "above_valence_band_eV": 0.01, "below_conduction_band_eV": 4.38}, {"charges": "0/-3", "above_valence_band_eV": null, "below_conduction_band_eV": null}, {"charges": "-3/-4", "above_valence_band_eV": 1.7, "below_conduction_band_eV": 2.69, "kind": "hole localised at the defect"}], "formation_energy_with_fermi_level_at_valence_band_top_eV": {"+2": 5.2, "0": 5.22, "-1": 6.5, "-2": 6.93, "-3": 7.65, "-4": 9.35}, "formation_energy_with_fermi_level_in_mid_gap_eV": 0.56, "growth_for_these_energies": {"favours_the_defect": "most", "chemical_potentials_from_elements_at_0_K_eV": {"Pt": -1.26}, "in_equilibrium_with": ["O₂ gas at 1000 K and 1 bar", "solid Sr₄PtO₆ from the Materials Project", "solid SrZnO₂ from the Materials Project"]}, "opposite_growth": {"chemical_potentials_from_elements_at_0_K_eV": {"Pt": 0.0}, "in_equilibrium_with": ["elemental Pt"], "adds_to_formation_energy_eV": 1.26}, "unpaired_electrons": {"+2": 0, "0": 0, "-3": 1, "-4": 0}, "capture_of_a_carrier": {"charge_before": -3, "captures": "electron", "zero_phonon_line_eV": 2.69, "relaxation_energy_eV": 0.89, "mean_phonon_energy_meV": 68, "huang_rhys_factor": 13.1, "classical_barrier_to_nonradiative_capture_eV": 0.91, "emission_peak_if_radiative_eV": 1.8, "emission_width_at_300_K_eV": 0.62}}, "ground_state": {"method": "r²SCAN", "program": "our DFT code", "energy_above_hull_meV_per_atom": 0, "magnetic_order": "none"}, "notes_on_the_results": {"notes": ["Aligned by the mean electrostatic potential, HSE06's valence-band top lies 0.88 eV below r²SCAN's, and its conduction-band bottom 0.47 eV above r²SCAN's, whose gap is 3.04 eV with the supercell's settings. These values leave out spin–orbit coupling, which narrows the ground state's gap by 0.07 eV. Unless it is said below, a deep level stays put while those edges move, so its depth changes by that edge's shift.", "The level (+2/0) is where those two charges cross, but the charge +1 may be stable between them, since its electron might trap itself in so polar a crystal, and no distortion that would trap it was calculated. The charge of 0 may not be stable at all, since the state at a charge of +1 may lie lower. The level (0/−3) isn't settled, since if the localised hole comes out too deep, it comes out too near the valence band. The crossing (0/−4) doesn't depend on that, and lies 1.03 eV above the valence-band top. At the level (−3/−4) the hole is localised on a single Pt (one with 6 O neighbours). Its energy is taken from the orbital that it empties, in the distorted cell with that orbital filled, since r²SCAN would spread it out, and moves with the valence-band top from r²SCAN to HSE06.", "At a charge of −4, one Zn atom nearby moves 1.2 Å towards the site, and then has 3 O at 1.87 Å, while one other Zn atom moves 1.2 Å towards the site. At a charge of 0, one O atom nearby moves 1.8 Å, into the empty site, and then has 2 O at 1.49 Å. At a charge of +2, one O atom nearby moves 2.3 Å, into the empty site, and then has 2 O at 1.49 Å, and 5 atoms have between them formed 3 O–O bonds of 1.48 to 1.55 Å. At a charge of −3 the defect has the localised hole. 54% of its orbital is on one Pt, with 38% in all on four O nearby. The Pt's 6 bonds to O, of 2.05 Å, shorten by between 0.01 and 0.07 Å.", "At a charge of −2 it or the atoms near it can rearrange, but the best such structure that was found misses being stable by 0.09 eV where it comes nearest: one O atom nearby moves 1.8 Å, and then has 1 O at 1.51 Å.", "At a charge of −3 the defect can capture an electron from the conduction-band bottom, which frees 2.69 eV. The atoms then move, by 1.5 amu^½ Å in mass-weighted distance, and give 0.89 eV to phonons, so the emission peaks at 1.80 eV. Of that relaxation, 0.52 eV is the correction for the cell's size, mostly for the ions' polarisation beyond it. The motion and its forces are only those within the cell. By the forces that set off that motion, the phonons' mean energy is 68 meV, and so the Huang–Rhys factor is 13. That makes the band 0.58 eV wide at half its height in the cold, and 0.62 eV at 300 K. The two states' parabolas cross 0.91 eV up, which is the classical barrier to capture without light. Any error in HSE06's gap passes into these energies. Stiff modes rule the phonons' mean energy, so the Huang–Rhys factor is a lower bound. The electron is taken from its band's edge, though by this method it first traps itself in this crystal, by 1.25 eV, which would lower the zero-phonon line by as much. In our tests in GaN, this method's emission peaks were 0.15 to 0.9 eV too low.", "These further numbers aren't settled. A state at a charge of +1 isn't counted, since this method can't put a further, loosely held hole on the same footing as the trapped first one. If it is counted, then by r²SCAN's own states, at +2, +1, 0, −1, −2, −3 and −4, without the trapped one, the metastable (+2/+1) lies 0.43 eV above the valence-band top.", "With the Fermi level at the conduction-band bottom, Zn on Pt's site and a distant vacancy of Zn together cost 0.9 eV less, so there this vacancy may turn into such a pair. By this method a hole also traps itself in the perfect crystal, by 0.35 eV, so no more than the rest of its depth binds it to the defect.", "These numbers aren't settled, and are only for information. Counted from the valence-band top, the runs put the level (0/−3) at 0.81 eV.", "O₂ is taken as no richer than at 1000 K and 1 bar, and all else is at 0 K. With the Fermi level less than 2.06 eV below the conduction-band bottom its energy is below zero, so it would form until it had pushed the Fermi level back.", "The size correction reaches 3.3 eV, so the energy at a charge of −4 is less sure. The level (+2/0) lies inside r²SCAN's own valence band, and would leave the gap if it moved with that edge to HSE06's. The level (+2/0) lies so near the valence-band top that the charge +2 may not be stable. By this method, the last hole at a charge of +2 is bound hardly more deeply, if at all, than one that traps itself in the perfect crystal, which gains 0.35 eV with its self-interaction avoided. So it may belong or pass to the host, and that charge may not be stable. Only the nearest neighbours are listed, so longer bonds may be left out. In such a compound of Pt, HSE06's gap may be too wide as well as too narrow, and the levels' depths err with it. The edges' error also passes into the formation energies of charged states, and of those with a shallow or localised carrier."]}, "run_times": {"this_property": ["Our DFT code, r²SCAN single point (22 atoms, 32 k-points): 11 s on 4 vCPUs (Intel Xeon).", "Our DFT code, HSE06 single point with band energies (22 atoms, 3×3×3 k-mesh, bands at 2 k-points): 35 s on 16 vCPUs (AMD EPYC).", "Our DFT code, r²SCAN single point with band energies (22 atoms, 80 k-points, bands at 4 k-points): 19 s on 4 vCPUs (Intel Xeon).", "Our DFT code, r²SCAN DFPT Γ-point phonons, permittivity and Born charges with their ground state (22 atoms, 32 k-points, further k-points of its own for the field's response): 57 s on 16 vCPUs (Intel Xeon).", "pydefect, finite-size charge corrections, 33 runs: 1 to 3 s each on 4 vCPUs, summing to 70 s.", "Its runs, timed or not, include those on the perfect crystal, and any on an element, but not those behind its hull of competing phases."]}}